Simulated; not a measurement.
{"formula": "GeB2O5", "space_group": "P1", "property": "band gap", "method": {"name": "HSE06, without phonons or spin–orbit coupling, but for the values that name the coupling", "program": "dft"}, "notes": ["Coordinates of k are in the reciprocal axes of the conventional cell."], "caution": "The crystal's structure or ground state is in some doubt; see the notes after the results.", "values": {"band_gap_eV": 6.79, "gap_type": "indirect", "valence_top_at": "zone-boundary point k = (0, 0, 0.5)", "conduction_bottom_at": "Γ", "least_direct_gap_eV": 6.86, "least_direct_gap_at": "Γ", "band_gap_with_spin_orbit_eV": 6.79}, "structure": {"cell": {"a": 4.942, "b": 5.247, "c": 4.454, "alpha": 87.16, "beta": 71.11, "gamma": 67.9}, "sites": [["Ge", "1a", 0, 0, 0], ["B", "1a", 0.6143, 0.8523, 0.811], ["B", "1a", 0.9038, 0.5314, 0.1252], ["O", "1a", 0.3656, 0.9027, 0.7079], ["O", "1a", 0.7433, 0.5968, 0.913], ["O", "1a", 0.7078, 0.063, 0.834], ["O", "1a", 0.9724, 0.2734, 0.2312], ["O", "1a", 0.9944, 0.717, 0.233]], "relaxed_in": "r²SCAN+rVV10", "starting_structure": "a calculated one from the Alexandria database"}, "ground_state": {"method": "r²SCAN+rVV10", "program": "dft", "energy_above_hull_meV_per_atom": 125, "band_gap_eV": 5.42, "magnetic_order": "none"}, "notes_on_the_results": {"notes": ["Spin–orbit coupling doesn't change the gap in r²SCAN on this structure, and so is taken not to change HSE06's.", "The remaining notes are on the crystal's structure and ground state.", "The crystal's relaxation moved far from the starting structure."], "on_the_method": {"known_error": "In our tests on 19 crystals other than halides to which it gave over 6 eV, HSE06 missed the measured gap, mostly an edge of absorption, by 0.65 eV on average, and was usually too narrow."}}, "run_times": {"this_property": ["HSE06 single point with band energies (8 atoms, 60 k-points, bands at 6 k-points): 16 s on 16 vCPUs (AMD EPYC).", "r²SCAN single point, 2 runs (8 atoms): 10 s (100 k-points) and 22 s (392 k-points) on 4 vCPUs (AMD EPYC).", "r²SCAN single point with band energies (8 atoms, 100 k-points, bands at 315 k-points): 7 s on 16 vCPUs (AMD EPYC).", "r²SCAN single point with band energies (8 atoms, 100 k-points, bands at 29 k-points): 13 s on 4 vCPUs (AMD EPYC).", "r²SCAN+SOC single point with band energies (8 atoms, 100 k-points, with a search for the band edges over many further k-points): 13 s on 16 vCPUs (AMD EPYC).", "Together these used 13 vCPU-minutes.", "Of these, the runs added for a study of the band edges with spin–orbit coupling (methods run: r²SCAN, r²SCAN+SOC) used 8.3 vCPU-minutes.", "A calculation may also rest on runs that weren't added for it."]}}